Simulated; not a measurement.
{"formula": "Ta2Pt3S8", "space_group": "Pbam", "property": "elastic stiffness", "method": {"name": "r²SCAN, from the stresses under strains of about 1% with the atoms relaxed, at 0 K", "program": "dft", "known_error": "In our tests of r²SCAN on semiconductors and insulators without moments, the bulk modulus was typically 6% from the measured one (167 crystals), and the shear modulus 4%, mostly too high (57)."}, "notes": ["The constants are the independent ones, in Voigt's notation, with x along a and y in the plane of a and b.", "The first three moduli are a polycrystal's, as Hill's means of Reuss's and Voigt's bounds, and they give the sound speeds and the Debye temperature. The hydrostatic bulk modulus is a single crystal's, in the limit of zero pressure. The minimum conductivity is Cahill's estimate of what vibrations alone would carry in the same solid fully disordered, at high temperature, and isn't the crystal's.", "An elastically stable crystal can still have unstable vibrations.", "The values leave out spin–orbit coupling."], "caution": "Some of these results are doubtful; see the notes after them.", "structure": {"cell": {"a": 10.618, "b": 14.634, "c": 3.46}, "sites": [["Pt", "2a", 0, 0, 0], ["Pt", "4g", 0.1416, 0.2751, 0], ["Ta", "4h", 0.199, 0.8761, 0.5], ["S", "4g", 0.0321, 0.8427, 0], ["S", "4g", 0.2204, 0.9982, 0], ["S", "4h", 0.0703, 0.372, 0.5], ["S", "4h", 0.2362, 0.7107, 0.5]], "relaxed_in": "r²SCAN", "starting_structure": "a calculated one from the Materials Project"}, "values": {"bulk_modulus_GPa": 33.9, "shear_modulus_GPa": 24.8, "young_modulus_GPa": 59.8, "poisson_ratio": 0.21, "elastically_stable": true, "elastic_constants_GPa": {"C11": 40.8, "C12": 15.7, "C13": 10.7, "C22": 56.1, "C23": 13.6, "C33": 172, "C44": 12.9, "C55": 19.0, "C66": 36.5}, "density_g_per_cm3": 7.44, "hydrostatic_bulk_modulus_GPa": 29.1, "bulk_modulus_bounds_GPa": [29.1, 38.7], "shear_modulus_bounds_GPa": [20.7, 28.9], "universal_anisotropy_index": 2.3, "bulk_over_shear_modulus": 1.37, "young_moduli_along_x_y_z_GPa": [36.1, 49.5, 167], "linear_compressibilities_along_x_y_z_per_TPa": [19.1, 11.6, 3.72], "longitudinal_sound_speed_km_per_s": 3.0, "transverse_sound_speed_km_per_s": 1.83, "mean_sound_speed_km_per_s": 2.02, "debye_temperature_K": 219, "minimum_lattice_thermal_conductivity_W_per_m_K": 0.49}, "ground_state": {"method": "r²SCAN", "program": "dft", "energy_above_hull_meV_per_atom": 0, "magnetic_order": "none"}, "notes_on_the_results": {"notes": ["The crystal is so anisotropic that its polycrystal's shear modulus, and what follows from that, is only a rough guide.", "The remaining notes are on the crystal's structure and ground state.", "At its size, the gap in r²SCAN is typically 20 to 40% too narrow, by our tests, and can be under half the real one."]}, "run_times": {"this_property": ["r²SCAN relaxation in a fixed cell for the elastic constants, 7 runs (26 atoms, 96 k-points): from 40 s to 2.2 min (both of those: 5 steps) on 16 vCPUs, summing to 7.8 min.", "r²SCAN single point for the elastic constants (26 atoms, 96 k-points): 20 s on 16 vCPUs (AMD EPYC).", "Together these used 2.2 vCPU-hours."]}}